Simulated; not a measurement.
{"formula": "Cd4ZnO5", "space_group": "I4", "property": "piezoelectric response", "method": {"name": "r²SCAN, from the Berry phases and stresses of strained cells, the Born charges and the vibrations at Γ, at 0 K", "program": "dft", "known_error": "In our tests of r²SCAN on three crystals like wurtzite, d₃₃ was 2 to 20% from the measured one, and a soft crystal's coefficients, or those whose electrons' and atoms' parts largely cancel, can be much further off."}, "notes": ["The coefficients are the independent ones of one domain, in Voigt's notation, with x along a and y in the plane of a and b. e is for a held strain, and d for a free crystal. Both change sign in the inverted crystal.", "The remaining notes are on the crystal's structure and ground state.", "The gap of an oxide of Zn, Cd, In or tetravalent Sn in r²SCAN is often half the real one."], "structure": {"cell": {"a": 7.285, "c": 4.677}, "sites": [["Cd", "8c", 0.0985, 0.2977, 0], ["Zn", "2a", 0, 0, 0.4823], ["O", "2a", 0, 0, 0.0239], ["O", "8c", 0.0885, 0.2823, 0.5037]], "relaxed_in": "r²SCAN", "starting_structure": "a calculated one from the Alexandria database"}, "values": {"largest_longitudinal_e_C_per_m2": 2.4, "largest_longitudinal_d_pC_per_N": 23.6, "largest_shear_d_pC_per_N": 24.3, "size_of_hydrostatic_d_pC_per_N": 8.5, "largest_longitudinal_g_mV_m_per_N": 83.1, "largest_thickness_coupling_k2_percent": 12.6, "largest_shear_thickness_coupling_k2_percent": 10.0, "largest_clamped_film_e31f_C_per_m2": 1.53, "largest_harvesting_figure_GPa": 9.0, "e_C_per_m2": {"e14": 0.0, "e15": 0.09, "e31": -0.03, "e33": -2.4}, "d_pC_per_N": {"d14": -0.1, "d15": 1.6, "d31": 7.6, "d33": -23.6}, "elastic_constants_GPa": {"C11": 228, "C12": 122, "C13": 114, "C33": 174, "C44": 55.8, "C66": 59.2, "C16": 4.2}}, "ground_state": {"method": "r²SCAN", "program": "dft", "energy_above_hull_meV_per_atom": 51, "magnetic_order": "none"}, "notes_on_the_results": {"notes": ["The longitudinal e is largest in size along c, at −2.40 C/m². Of that, +0.04 comes from the electrons with the atoms held, and −2.44 from the atoms' shifts, to which the vibration at 200 cm⁻¹ (80% O and 16% Cd, by kinetic energy) gives −1.27.", "A plate's most nearly longitudinal thickness vibration has a coupling k² of up to 12.6%, with the plate's normal along c. Along it, the static permittivity with the cell held is 25.8, and the stiffness against stretching is 174 GPa. A shear thickness vibration's k² is up to 10.0%, with the normal along (x, y, z) = (0.13, 0.56, 0.82). Its motion is along (x, y, z) = (0.18, 0.76, −0.63), with an e of 1.01 C/m² in size and a stiffness at zero field of 43.3 GPa. The static permittivity along that normal is 24.0.", "In a film that its substrate holds in the plane, the transverse coefficient e₃₁,f, which is the charge on its faces for a stretch in the plane, is up to 1.53 C/m² in size, with the film's normal along c. With that normal, e₃₁,f is +1.53 C/m² for any stretch in the plane. Of the +1.53, −0.06 comes from the electrons with the atoms held, and +1.59 from the atoms' shifts, to which the vibration at 200 cm⁻¹ (80% O and 16% Cd, by kinetic energy) gives +0.95. The harvesting figure e₃₁,f²/ε is up to 9.0 GPa, with the normal along c, where the film's relative permittivity is 29.5.", "In size, the largest longitudinal d is 23.6 pC/N, along c. The largest voltage coefficient g of a plate with electrodes on its faces, which is d over the free crystal's permittivity, both along its normal, is 83.1 mV m/N, along c. The largest shear coefficient of any cut is 24.3 pC/N in size, with the field along any direction 35° from c, and the shear in a plane that contains the field. The hydrostatic coefficient, which is the polarisation that an equal pressure on all sides gives, is 8.5 pC/N in size. For a field along the polar axis, in whichever sense gives the larger result, the least of the three principal strain coefficients is −7.6 pC/N."]}, "run_times": {"this_property": ["r²SCAN DFPT Γ-point phonons, permittivity and Born charges with their ground state (10 atoms, 180 k-points, 640-point k-mesh for the density and further k-points of its own for the field's response): 1.9 min on 16 vCPUs (Intel Xeon).", "r²SCAN single point with Berry-phase polarisation, 3 runs (10 atoms, 7×7×7 k-mesh): 24 to 38 s each on 4 vCPUs (Intel Xeon), summing to 1.7 min.", "r²SCAN single point with Berry-phase polarisation, 2 runs (10 atoms, 7×7×7 k-mesh): 23 to 25 s each on 16 vCPUs (Intel Xeon).", "Together these used 50 vCPU-minutes."]}}